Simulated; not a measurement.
{"formula": "Sr4RhAg2", "space_group": "C2/m", "property": "optical response and colour of a metal", "method": {"name": "r²SCAN", "program": "dft", "known_error": "In our tests on 21 metals, its reflectance near 633 nm missed the measured one by 4 percentage points in the median, but by 19 to 28 in copper, TiN and AuAl₂, and in an earlier test by 38 in VN."}, "notes": ["The spectrum is that of independent particles, without local fields or spin–orbit coupling. The free electrons' damping isn't calculated, but taken as 0.1 eV. The transitions between bands are smeared by 0.1 eV, and their lifetimes, which would smooth peaks and dips, are left out.", "A reflectance is a flat surface's at normal incidence, and the colour is that of its mirror reflection in daylight. They and ε are means over polarisations. The film is free-standing and has that mean ε, and the sunlight is AM1.5G. The sphere is far smaller than the wavelength, and a value for a range is a mean over photon energy.", "r²SCAN puts the filled d bands of Ag too high, so any transitions from them begin too low, in a true metal by some tenths of an eV.", "The lowest plasmon is taken as the first energy at which ε₁ rises through zero with an ε₂ under 2, or under 5 if that zero is sharp. The strongest peak of energy loss can lie far higher."], "values": {"unscreened_plasma_energy_of_free_electrons_eV": 2.96, "least_unscreened_plasma_energy_over_polarisations_eV": 2.73, "polarisation_of_plasmon_and_onset": "in the direction in which the crystal conducts best", "lowest_plasmon_eV": 7.63, "interband_onset_eV": null, "reflectance_percent": {"450 nm": 51, "550 nm": 54, "633 nm": 58, "650 nm": 59}, "permittivity_at_633_nm": {"ε1": -6.2, "ε2": 10}, "interband_ε2": {"0.5 eV": 48, "0.75 eV": 32, "1 eV": 25, "1.25 eV": 22, "1.5 eV": 15, "2 eV": 9.9, "3 eV": 4.9, "5 eV": 2.1}, "plasmonic_quality_−ε1/ε2_at_633_nm": 0.59, "colour_CIELAB": {"L*": 79, "a*": 3, "b*": 4, "C*": 5}, "sunlight_absorbed_by_an_opaque_piece_percent": 41, "daylight_through_a_10_nm_film_percent": 44, "width_of_hyperbolic_range_eV": 0.0, "absorption_of_a_small_sphere_in_water_um2_per_um3": {"400 to 700 nm": 38, "700 to 1350 nm": 7.8}, "mean_interband_ε2_from_800_to_2500_nm": 27}, "structure": {"cell": {"a": 15.913, "b": 4.636, "c": 6.579, "beta": 103.71}, "sites": [["Sr", "4i", 0.1485, 0, 0.8118], ["Sr", "4i", 0.4195, 0, 0.7364], ["Rh", "2a", 0, 0, 0], ["Ag", "4i", 0.2341, 0, 0.3654]], "relaxed_in": "r²SCAN", "starting_structure": "a calculated one from the Alexandria database"}, "ground_state": {"method": "r²SCAN", "program": "dft", "energy_above_hull_meV_per_atom": 46, "magnetic_order": "none"}, "notes_on_the_results": {"notes": ["The free electrons' plasma energy is 2.96 eV (3.1 at 14° from c, 3.0 along b and 2.7 at 28° from a). The plasmon is given for light polarised in the direction in which the crystal conducts best. That polarisation's ε₁ first rises through zero at 4.86 eV, but with an ε₂ of 2.0 that is too damped to count as a plasmon. With such a loss a zero counts only if its width is under a fifth of its energy, and this one's width is 4.38 eV. The lowest zero that is sharp, or has little loss, is the plasmon at 7.63 eV.", "Up to 8 eV, the mean ε₂ of the transitions between bands has a local peak of 2.8 at 6.5 eV. For light polarised in the direction in which the crystal conducts best, the ε₂ of the transitions between bands is already over 1 at 0.3 eV, the lowest energy that is looked at, so no onset is given. A clear window, in which it stays under 1 just above the plasmon, is looked for only where the plasmon lies under 5 eV.", "At 633 nm, depending on the polarisation, the reflectance runs from 54 to 62%, a contrast of 8 points.", "Between 0.5 and 5 eV, a small sphere of it in water absorbs with its most prominent peak at 3.93 eV, where its cross-section for each volume is 109 μm² per μm³ and ε is −2.0 + 2.4i for the polarisation that absorbs most. The sphere's plasmon needs ε₁ near −3.5 and a small ε₂.", "From 7.63 eV to 8 eV, the highest that is looked at, ε₁ is negative for one polarisation and positive for another, and that is the widest of several such stretches. But to count as hyperbolic it has to be larger in size than ε₂ in both, and no such range is 0.05 eV wide. Within that stretch it comes nearest at 7.80 eV, where ε is −0.36 + 1.6i perpendicular to the bc plane and 0.12 + 1.4i along c."]}, "run_times": {"this_property": ["r²SCAN single point with independent-particle optics (7 atoms, 280 k-points, 140-point k-mesh for the optics, 136 bands, k·p interpolation between the k-points): 1.8 min on 4 vCPUs (AMD EPYC)."]}}